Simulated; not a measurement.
{"formula": "Ag6Cl5F", "space_group": "C2/m", "property": "Bader charges", "method": {"name": "r²SCAN, with Bader's analysis of the density", "program": "our DFT code", "known_error": "In our tests on over 100 crystals, our DFT code's and VASP's mean charges of an element differed by 0.01 e in the median, and by about 0.3 e at most, in perchlorates, where our DFT code's match a calculation with all the electrons."}, "notes": ["A Bader charge is not an oxidation state: in a salt it's usually smaller, and in an alloy it also counts how the atoms share the space.", "Our own script averages the atoms' charges, and gives any maximum of the density on a bond between two like atoms of a non-metal or metalloid to those atoms.", "The remaining notes are on the crystal's structure and ground state.", "r²SCAN puts Cu's and Ag's filled d levels too high, so such a compound's gap is typically 1 to 2 eV too narrow, and can close."], "structure": {"cell": {"a": 6.676, "b": 11.513, "c": 6.659, "beta": 109.48}, "sites": [["Ag", "4i", 0.2713, 0, 0.7341], ["Ag", "8j", 0.2333, 0.3463, 0.7374], ["Cl", "2a", 0, 0, 0], ["Cl", "4g", 0, 0.3329, 0], ["Cl", "4h", 0, 0.1676, 0.5], ["F", "2d", 0, 0.5, 0.5]], "relaxed_in": "r²SCAN", "starting_structure": "a calculated one from the Alexandria database"}, "values": {"mean_charges_e": {"Ag": 0.64, "Cl": -0.61, "F": -0.78}, "mean_basin_volumes_Å3": {"Ag": 18.9, "Cl": 23.0, "F": 12.7}}, "ground_state": {"method": "r²SCAN", "program": "our DFT code", "energy_above_hull_meV_per_atom": 4, "magnetic_order": "none"}, "run_times": {"this_property": ["Our DFT code, r²SCAN single point with Bader charges (12 atoms, 180 k-points): 39 s on 4 vCPUs (Intel Xeon)."]}}